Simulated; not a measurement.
{"formula": "FrSeO2F", "space_group": "P2_1/m", "property": "electric field gradients and quadrupole couplings", "method": {"name": "r²SCAN", "program": "dft", "known_error": "In our tests on 74 crystals, 83 quadrupole couplings of various elements lay typically 10% from the measured ones, and within 25% four times in five, though small ones can be far off."}, "notes": ["The gradients are for atoms at rest. Vzz is the tensor's principal value of largest size. A coupling is the size of eQVzz/h, for the isotope's tabulated quadrupole moment Q (Stone, IAEA, INDC(NDS)-0833, 2021).", "We haven't compared a gradient at Fr with measurement, so the known error doesn't cover it.", "The values leave out spin–orbit coupling.", "The remaining notes are on the crystal's structure and ground state.", "Nearly all the compounds of Fr from which the hull is built are copies of like elements' compounds, so a missing competing phase is likelier than usual.", "The gap in r²SCAN is typically 20 to 30% too narrow, by our tests."], "caution": "Some of these results are doubtful; see the notes after them.", "structure": {"cell": {"a": 4.92, "b": 6.609, "c": 7.757, "beta": 106.43}, "sites": [["Fr", "2e", 0.1678, 0.25, 0.319], ["Se", "2e", 0.4265, 0.25, 0.8581], ["O", "4f", 0.3507, 0.0496, 0.7285], ["F", "2e", 0.822, 0.25, 0.8951]], "relaxed_in": "r²SCAN", "starting_structure": "a guess, made by putting other elements into another crystal's structure, with its cell estimated from like compounds, by learned potentials and a fit to DFT's volumes"}, "values": {"sites": {"Fr": {"Vzz_1e21_V_per_m2": -4.58, "asymmetry": 0.75}, "Se": {"Vzz_1e21_V_per_m2": -39.1, "asymmetry": 0.84}, "O": {"Vzz_1e21_V_per_m2": 12.3, "asymmetry": 0.48, "Vzz_axis": "towards a neighbouring Se", "isotope": "17O", "quadrupole_coupling_size_MHz": 7.61, "highest_NQR_line_MHz": 2.19}, "F": {"Vzz_1e21_V_per_m2": 16.4, "asymmetry": 0.0}}}, "ground_state": {"method": "r²SCAN", "program": "dft", "energy_above_hull_meV_per_atom": 0, "magnetic_order": "none"}, "notes_on_the_results": {"notes": ["By Löwdin's projections, O's p orbital along the axis of Vzz holds 1.43 electrons, and the two across it 1.78 each on average. These counts move charge from anions to cations, so they compare only between sites with like neighbours, and to about 0.03 electron. In our tests such counts followed large changes of a gradient, but not always those of about 10%.", "Where the asymmetry is near 1, Vzz's sign and axis say little."]}, "run_times": {"this_property": ["r²SCAN single point with electric field gradients (10 atoms, 160 k-points): 12 s on 4 vCPUs (AMD EPYC).", "r²SCAN single point (10 atoms, 160 k-points): 26 s on 4 vCPUs (AMD EPYC).", "Together these used 2.5 vCPU-minutes."]}}